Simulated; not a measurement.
{"formula": "Rh5PtGa4", "space_group": "P4/mmm", "property": "optical response and colour of a metal", "method": {"name": "r²SCAN", "program": "dft", "known_error": "In our tests on 21 metals, its reflectance near 633 nm missed the measured one by 4 percentage points in the median, but by 19 to 28 in copper, TiN and AuAl₂, and in an earlier test by 38 in VN."}, "notes": ["The spectrum is that of independent particles, without local fields or spin–orbit coupling. The free electrons' damping isn't calculated, but taken as 0.1 eV. The transitions between bands are smeared by 0.1 eV, and their lifetimes, which would smooth peaks and dips, are left out.", "A reflectance is a flat surface's at normal incidence, and the colour is that of its mirror reflection in daylight. They and ε are means over polarisations. The film is free-standing and has that mean ε, and the sunlight is AM1.5G. The sphere is far smaller than the wavelength, and a value for a range is a mean over photon energy.", "These are the figures of the magnetic order that is given, and can change much with that order. The plasma energy and colour can be far off if the moments are false.", "The lowest plasmon is taken as the first energy at which ε₁ rises through zero with an ε₂ under 2, or under 5 if that zero is sharp. The strongest peak of energy loss can lie far higher. Over 8 eV ε₁ often grazes zero, so the plasmon can be many eV wide, and another zero could have counted. Its energy hasn't been tested against measurement."], "caution": "The crystal's structure or ground state is in some doubt; see the notes after the results.", "structure": {"cell": {"a": 2.961, "c": 15.717}, "sites": [["Rh", "1a", 0, 0, 0], ["Rh", "2g", 0, 0, 0.191], ["Rh", "2g", 0, 0, 0.3811], ["Pt", "1d", 0.5, 0.5, 0.5], ["Ga", "2h", 0.5, 0.5, 0.0974], ["Ga", "2h", 0.5, 0.5, 0.2933]], "relaxed_in": "r²SCAN", "starting_structure": "a calculated one from the Alexandria database"}, "values": {"unscreened_plasma_energy_of_free_electrons_eV": 4.05, "least_unscreened_plasma_energy_over_polarisations_eV": 2.6, "polarisation_of_plasmon_and_onset": "across c", "lowest_plasmon_eV": 19.54, "interband_onset_eV": null, "reflectance_percent": {"450 nm": 51, "550 nm": 53, "633 nm": 55, "650 nm": 55}, "permittivity_at_633_nm": {"ε1": -0.99, "ε2": 20}, "interband_ε2": {"0.5 eV": 74, "0.75 eV": 48, "1 eV": 31, "1.25 eV": 29, "1.5 eV": 22, "2 eV": 20, "3 eV": 13, "5 eV": 5.2}, "plasmonic_quality_−ε1/ε2_at_633_nm": 0.05, "colour_CIELAB": {"L*": 78, "a*": 0, "b*": 2, "C*": 2}, "sunlight_absorbed_by_an_opaque_piece_percent": 41, "daylight_through_a_10_nm_film_percent": 24, "width_of_hyperbolic_range_eV": 0.0, "absorption_of_a_small_sphere_in_water_um2_per_um3": {"400 to 700 nm": 16, "700 to 1350 nm": 5.6}, "mean_interband_ε2_from_800_to_2500_nm": 38}, "ground_state": {"method": "r²SCAN", "program": "dft", "energy_above_hull_meV_per_atom": 29, "magnetic_order": "ferromagnetic", "kind_of_order_is_decided_in_this_method": false}, "notes_on_the_results": {"notes": ["The free electrons' plasma energy is 4.05 eV (4.6 across c and 2.6 along c). The plasmon is given for light polarised across c, where the crystal conducts best. That polarisation's ε₁ first rises through zero at 4.63 eV, but with an ε₂ of 5.7 that is too damped to count as a plasmon. The lowest zero that is sharp, or has little loss, is the plasmon at 19.54 eV.", "For light polarised across c, the ε₂ of the transitions between bands is already over 1 at 0.3 eV, the lowest energy that is looked at, so no onset is given. A clear window, in which it stays under 1 just above the plasmon, is looked for only where the plasmon lies under 5 eV.", "At 633 nm, by axis, ε is −3.5 + 21i across c and 4.0 + 18i along c. Depending on the polarisation, it reflects 58% across c and 49% along c, a contrast of 9 points.", "Between 0.5 and 5 eV, a small sphere of it in water absorbs with its most prominent peak at 4.54 eV, where its cross-section for each volume is 61 μm² per μm³ and ε is −0.26 + 5.9i for the polarisation that absorbs most. The sphere's plasmon needs ε₁ near −3.5 and a small ε₂.", "From 1.54 eV to 2.58 eV, ε₁ is negative for one polarisation and positive for another, and that is the widest of several such stretches. But to count as hyperbolic it has to be larger in size than ε₂ in both, and no such range is 0.05 eV wide. Within that stretch it comes nearest at 2.12 eV, where ε is −4.0 + 19i across c and 4.7 + 18i along c.", "The remaining notes are on the crystal's structure and ground state.", "The magnetic order is undecided, since the lowest states are too close to rank with confidence. DFT often gives a metal weak moments that the real one lacks, so this one's may not be real.", "Spin–orbit coupling takes the ground state's largest spin moment from 0.21 to 0.03 μB."]}, "run_times": {"this_property": ["r²SCAN single point with independent-particle optics (10 atoms, 676 k-points, 338-point k-mesh for the optics, 154 bands, k·p interpolation between the k-points, spin-polarised): 85 s on 16 vCPUs (AMD EPYC)."]}}